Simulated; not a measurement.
{"formula": "Na2CaCeBr8", "space_group": "P2/m", "property": "relaxed structure and formation energy", "method": {"name": "r²SCAN+rVV10", "program": "dft", "known_error": "On compounds with a large volume per atom in our tests, it missed measured formation enthalpies by 0.06 eV per atom and volumes by 1.7% on average. Its competing phases and elements may have used any of our builds. Put on one zero, their energies agreed within 0.13 meV per atom in nine of ten, but about one magnetic run in fifty ended in another state."}, "notes": ["A learned potential took the relaxation's first steps, and DFT finished it. No distortion of lower symmetry was looked for, except any that an order of spins or orbitals brings, so the crystal may be unstable against one.", "The hull is built from a list of measured and predicted phases of these elements, in the same method. Most of those were relaxed by a learned potential and then loosely by DFT, which in a few left the potential's cell as it was.", "A label such as Br1 counts that element's sites, in the structure's order.", "The formation energy is relative to bcc Na, fcc Ca, fcc Ce and solid Br₂.", "Our list of phases has no other structure of this formula, so none was compared.", "r²SCAN leaves the 4f electron of trivalent Ce at the Fermi level, which can make an insulator a metal. A partly filled 4f shell has several states in r²SCAN, and a calculation can end in one that is up to 0.1 eV per atom above the lowest."], "caution": "Some of these results are doubtful; see the notes after them.", "values": {"formation_energy_eV_per_atom": -1.867, "energy_above_hull_meV_per_atom": 38, "cohesive_energy_eV_per_atom": 3.59, "band_gap_eV": 0.67, "gap_is_direct": true, "least_direct_gap_eV": 0.67, "density_g_per_cm3": 3.72, "volume_Å3_per_atom": 32.22, "magnetic_order": "none", "dimensions_of_bonding": 3, "is_polar": false, "nearest_neighbours_Å": {"Ca–Br": 2.77, "Ce–Br": 2.77, "Na–Br": 2.81}, "neighbours": {"Na": "6 Br (2 at 2.81, 2 at 2.99 and 2 at 3.01 Å) [NaBr₆ octahedron, angles 82 to 96°]", "Ca": "6 Br (2 at 2.77 and 4 at 2.96 Å) [CaBr₆ octahedron, angles 81 to 99°]", "Ce": "6 Br (2 at 2.77 and 4 at 2.80 Å) [CeBr₆ octahedron, angles 86 to 94°]", "Br1": "1 Ca at 2.77 Å and 2 Na at 2.81 Å", "Br2": "1 Ce at 2.77 Å and 2 Na at 2.99 Å", "Br3": "1 Ce at 2.80 Å, 1 Ca at 2.96 Å and 1 Na at 3.01 Å"}, "lowest_mixture_of_other_formulas": [{"formula": "CeBr4", "space_group": "I4_1/a", "share_of_atoms": 0.417, "formation_energy_eV_per_atom": -1.754, "structure_is_by_analogy": true}, {"formula": "NaBr", "space_group": "Fm-3m", "share_of_atoms": 0.333, "formation_energy_eV_per_atom": -1.8, "structure_is_from": "the Materials Project"}, {"formula": "CaBr2", "space_group": "R-3m", "share_of_atoms": 0.25, "formation_energy_eV_per_atom": -2.298, "structure_is_from": "Alexandria"}], "energy_above_that_mixture_meV_per_atom": 38}, "structure": {"cell": {"a": 6.508, "b": 8.595, "c": 6.918, "beta": 92.42}, "sites": [["Na", "2i", 0, 0.2368, 0], ["Ca", "1g", 0.5, 0, 0.5], ["Ce", "1h", 0.5, 0.5, 0.5], ["Br", "2m", 0.2473, 0, 0.1668], ["Br", "2n", 0.2498, 0.5, 0.1661], ["Br", "4o", 0.2606, 0.2624, 0.6518]], "relaxed_in": "r²SCAN+rVV10", "before_relaxation": {"source": "a calculated one from the Alexandria database", "space_group": "P2/m", "cell": {"a": 6.798, "b": 8.771, "c": 7.098, "beta": 94.04}, "sites": [["Na", "2i", 0, 0.2355, 0], ["Ca", "1g", 0.5, 0, 0.5], ["Ce", "1h", 0.5, 0.5, 0.5], ["Br", "2m", 0.2392, 0, 0.1755], ["Br", "2n", 0.2402, 0.5, 0.1773], ["Br", "4o", 0.2793, 0.2644, 0.6544]]}}, "notes_on_the_results": {"notes": ["With a gap as narrow as this crystal's, r²SCAN+rVV10 can put the wrong valley lowest, as it does in Ge.", "Through its 6 Br, Na shares edges with 2 Na, and corners with 4 Ca and 4 Ce. Through its 6 Br, Ca shares edges with 2 Ce, and corners with 8 Na. Through its 6 Br, Ce shares edges with 2 Ca, and corners with 8 Na.", "The CaBr₂ in the mixture lies 7 meV per atom below a measured form, which is in space group Pnnm (COD 4031227).", "No moments survive from a start with parallel spins.", "The band gap is direct, at the zone-boundary point k = (0.5, 0, 0). Here k is in the reciprocal axes of the conventional cell.", "At its size, the gap in r²SCAN+rVV10 is typically 20 to 40% too narrow, by our tests, and can be under half the real one.", "Its Ce comes out tetravalent, with no moment, which is doubtful in a compound without N, O, F or Cl: in our tests Ce was trivalent in all 30 such compounds that had a gap and a measured structure, though most of their formulas ask for that. So the real crystal, if it exists, may have moments on Ce, and then a narrower gap or none, whatever the method's usual error."]}, "run_times": {"relaxation_and_ground_state": ["The learned potential PET-MAD, first guess at the structure, which DFT may not use (12 atoms): 11 s on 4 vCPUs (Intel Xeon).", "r²SCAN+rVV10 single point (12 atoms, 24 k-points, spin-polarised): 26 s on 4 vCPUs (Intel Xeon).", "r²SCAN+rVV10 single point, 2 runs (12 atoms): 9 s (128 k-points) and 9 s (96 k-points) on 16 vCPUs (Intel Xeon).", "r²SCAN+rVV10 relaxation (12 atoms, 54 k-points, 5 steps): 16 s on 16 vCPUs (Intel Xeon).", "r²SCAN+rVV10 single point with band energies, 2 runs (12 atoms, 60 k-points): 7 s (bands at 10 k-points) and 15 s (bands at 96 k-points) on 16 vCPUs (Intel Xeon).", "Together these used 17 vCPU-minutes."]}}